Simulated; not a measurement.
{"formula": "Pr2NiO4", "space_group": "I4/mmm", "property": "band gap", "method": {"name": "HSE06, without phonons or spin–orbit coupling", "program": "our DFT code", "known_error": "In our tests on 44 magnetic insulators of 3d metals, HSE06 missed the measured gap, mostly an edge of absorption, by 0.7 eV on average, and was usually too wide."}, "notes": ["Whether the gap is direct is judged in the zone of the magnetic cell, which is twice as large as the crystal's primitive cell and folds its bands.", "Real 4f levels can lie within the gap, and absorb light below it.", "The remaining notes are on the crystal's structure and ground state.", "A real form can lie above another if it is made at high pressure or temperature. DFT can also misrank two forms, as r²SCAN puts rutile above anatase, and hcp Co above bcc.", "Pr is calculated as trivalent, with its 4f electrons held in the core, so their moment and levels are left out. Its PAW file is pslibrary's, regenerated with an added f projector that was set by agreement with VASP.", "Pr's filled 4f level can really lie above the anions' bands, and narrow the gap greatly. Pr₂O₃'s measured optical gap is 3.9 eV (quoted by Boust et al., arXiv:2110.00400), while in our test HSE06 gave 5.3 with Pr's 4f shell frozen.", "r²SCAN+U can choose the wrong magnetic order, or give one to a crystal that really has none."], "caution": "The crystal's structure or ground state is in some doubt; see the notes after the results.", "structure": {"cell": {"a": 3.849, "c": 12.441}, "sites": [["Pr", "4e", 0, 0, 0.3645], ["Ni", "2a", 0, 0, 0], ["O", "4c", 0, 0.5, 0], ["O", "4e", 0, 0, 0.1767]], "relaxed_in": "r²SCAN+U (U = 2.4 eV on Ni)", "starting_structure": "a calculated one from the Materials Project"}, "values": {"band_gap_eV": 2.39, "gap_type": "indirect", "least_direct_gap_eV": 3.05, "sizes_of_the_largest_moments_within_atomic_spheres_μB": {"Ni": 1.62}}, "ground_state": {"method": "r²SCAN+U", "program": "our DFT code", "energy_above_hull_meV_per_atom": 21, "band_gap_eV": 1.5, "magnetic_order_without_4f_moments": "antiferromagnetic"}, "notes_on_the_results": {"notes": ["The remaining notes are on the crystal's structure and ground state.", "Another structure of this formula, a measured one (COD 1006010) in space group Cmce, lies 8 meV per atom below the crystal."]}, "run_times": {"this_property": ["Our DFT code, HSE06 single point with band energies (14 atoms, 36 k-points, bands at 3 k-points, spin-polarised): 2.5 min on 16 vCPUs (AMD EPYC)."]}}